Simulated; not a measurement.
{"formula": "BaLaCu2Si2", "space_group": "P-3m1", "property": "optical response and colour of a metal", "method": {"name": "r²SCAN", "program": "dft", "known_error": "In our tests on 21 metals, its reflectance near 633 nm missed the measured one by 4 percentage points in the median, but by 19 to 28 in copper, TiN and AuAl₂, and in an earlier test by 38 in VN."}, "notes": ["The spectrum is that of independent particles, without local fields or spin–orbit coupling. The free electrons' damping isn't calculated, but taken as 0.1 eV. The transitions between bands are smeared by 0.1 eV, and their lifetimes, which would smooth peaks and dips, are left out.", "A reflectance is a flat surface's at normal incidence, and the colour is that of its mirror reflection in daylight. They and ε are means over polarisations. The film is free-standing and has that mean ε, and the sunlight is AM1.5G. The sphere is far smaller than the wavelength, and a value for a range is a mean over photon energy. The dip is the lowest clear local minimum from 390 to 750 nm, and its place is only rough.", "r²SCAN puts the filled d bands of Cu too high, so any transitions from them begin too low, in a true metal by some tenths of an eV. r²SCAN misplaces the f levels of La, so the transitions from or to them are unreliable.", "The lowest plasmon is taken as the first energy at which ε₁ rises through zero with an ε₂ under 2, or under 5 if that zero is sharp. The strongest peak of energy loss can lie far higher. Over 8 eV ε₁ often grazes zero, so the plasmon can be many eV wide, and another zero could have counted. Its energy hasn't been tested against measurement."], "structure": {"cell": {"a": 4.188, "c": 9.225}, "sites": [["Ba", "1a", 0, 0, 0], ["La", "1b", 0, 0, 0.5], ["Cu", "2d", "1/3", "2/3", 0.2703], ["Si", "2d", "1/3", "2/3", 0.7288]], "relaxed_in": "r²SCAN", "starting_structure": "a calculated one from the Alexandria database"}, "values": {"unscreened_plasma_energy_of_free_electrons_eV": 3.34, "least_unscreened_plasma_energy_over_polarisations_eV": 1.01, "polarisation_of_plasmon_and_onset": "across c", "lowest_plasmon_eV": 11.84, "interband_onset_eV": null, "reflectance_percent": {"450 nm": 31, "550 nm": 35, "633 nm": 54, "650 nm": 56}, "permittivity_at_633_nm": {"ε1": -2.6, "ε2": 8.4}, "dip_in_reflectance": {"wavelength_nm": 500, "reflectance_percent": 26}, "interband_ε2": {"0.5 eV": 29, "0.75 eV": 38, "1 eV": 30, "1.25 eV": 22, "1.5 eV": 14, "2 eV": 7.8, "3 eV": 8.8, "5 eV": 7.0}, "plasmonic_quality_−ε1/ε2_at_633_nm": 0.31, "colour_CIELAB": {"L*": 68, "a*": 16, "b*": 10, "C*": 19}, "sunlight_absorbed_by_an_opaque_piece_percent": 48, "daylight_through_a_10_nm_film_percent": 53, "width_of_hyperbolic_range_eV": 0.0, "absorption_of_a_small_sphere_in_water_um2_per_um3": {"400 to 700 nm": 23, "700 to 1350 nm": 5.8}, "mean_interband_ε2_from_800_to_2500_nm": 28}, "ground_state": {"method": "r²SCAN", "program": "dft", "energy_above_hull_meV_per_atom": 39, "magnetic_order": "none"}, "notes_on_the_results": {"notes": ["The free electrons' plasma energy is 3.34 eV (4.0 across c and 1.0 along c). The plasmon is given for light polarised across c, where the crystal conducts best. That polarisation's ε₁ first rises through zero at 2.31 eV, but with an ε₂ of 4.3 that is too damped to count as a plasmon. With such a loss a zero counts only if its width is under a fifth of its energy, and this one's width is 0.59 eV. The lowest zero that is sharp, or has little loss, is the plasmon at 11.84 eV.", "Up to 8 eV, the mean ε₂ of the transitions between bands has local peaks of 38 at 0.8 eV and 11 at 3.3 eV. For light polarised across c, the ε₂ of the transitions between bands is already over 1 at 0.3 eV, the lowest energy that is looked at, so no onset is given. A clear window, in which it stays under 1 just above the plasmon, is looked for only where the plasmon lies under 5 eV.", "At 633 nm, by axis, ε is −5.2 + 6.0i across c and 2.5 + 13i along c. Depending on the polarisation, it reflects 59% across c and 44% along c, a contrast of 15 points.", "Between 0.5 and 5 eV, a small sphere of it in water absorbs with its most prominent peak at 2.15 eV, where its cross-section for each volume is 36 μm² per μm³ and ε is −2.3 + 4.7i for the polarisation that absorbs most. By 5 eV that cross-section has risen further, to 54. The sphere's plasmon needs ε₁ near −3.5 and a small ε₂.", "From 0.3 eV, the lowest energy that is looked at, to 2.30 eV, ε₁ is negative for one polarisation and positive for another, and that is the widest of several such stretches. But to count as hyperbolic it has to be larger in size than ε₂ in both, and no such range is 0.05 eV wide. Within that stretch it comes nearest at 1.26 eV, where ε is −20 + 23i across c and 18 + 19i along c."]}, "run_times": {"this_property": ["r²SCAN single point with independent-particle optics (6 atoms, 540 k-points, 91 bands, k·p interpolation between the k-points): 63 s on 4 vCPUs (AMD EPYC)."]}}